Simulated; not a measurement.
{"formula": "YZn9Al2", "space_group": "I4_1/amd", "property": "plasma frequency and Fermi velocity", "method": {"name": "r²SCAN", "program": "The DFT code and BoltzTraP2 26.3.1", "known_error": "In our tests on 28 metals, its plasma frequencies missed the measured ones by 13% in the median and were mostly too high, most of all in the magnets Fe and FeSn, at 1.7 and 2.6 times the measured."}, "notes": ["BoltzTraP2 interpolated the bands from 943 irreducible k-points. The sums over the Fermi surface are at 300 K, without spin–orbit coupling. The plasma frequency is Drude's, unscreened. All electrons are taken to have one mean free path λ, which isn't calculated. Correlations that make electrons heavier are left out."], "values": {"plasma_frequency_eV": 3.71, "rms_fermi_velocity_1e5_m_per_s": 6.06, "resistivity_times_mean_free_path_1e-16_ohm_m2": 23.2, "lowest_plasma_frequency_eV": 3.23, "highest_plasma_frequency_eV": 4.52, "resistivity_times_mean_free_path_along_best_axis_1e-16_ohm_m2": 16.5, "resistivity_times_mean_free_path_along_worst_axis_1e-16_ohm_m2": 29.0}, "structure": {"origin_choice": 2, "cell": {"a": 10.429, "c": 6.931}, "sites": [["Y", "4a", 0, 0.75, 0.125], ["Zn", "4b", 0, 0.25, 0.375], ["Zn", "32i", 0.1213, 0.0435, 0.1738], ["Al", "8d", 0, 0, 0.5]], "relaxed_in": "r²SCAN", "starting_structure": "a calculated one from the Alexandria database"}, "ground_state": {"method": "r²SCAN", "program": "dft", "energy_above_hull_meV_per_atom": 50, "magnetic_order": "none"}, "notes_on_the_results": {"notes": ["The plasma frequency is 3.23 eV in the ab plane and 4.52 along c, with a root mean square of 3.71. On their own k-mesh, these sums have 0.23 states per eV and atom at the Fermi level.", "The resistivity times λ is 29.0 × 10⁻¹⁶ Ω m² in the ab plane and 16.5 along c, with a harmonic mean of 23.2."]}, "run_times": {"this_property": ["r²SCAN single point with band energies, 9 runs (24 atoms, 160 k-points): from 7 s (bands at 36 k-points) to 99 s (bands at 943 k-points) on 16 vCPUs, summing to 6.5 min.", "BoltzTraP2, band interpolation and Boltzmann transport, 5 runs (24 atoms): from 3 s (8 bands, 36 irreducible k-points) to 7 s (9 bands, 943 irreducible k-points) on 4 vCPUs (AMD EPYC), summing to 21 s.", "Together these used 1.8 vCPU-hours."]}}